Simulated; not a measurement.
{"formula": "Rb4AgAuSb2", "space_group": "C2/m", "property": "relaxed structure and formation energy", "method": {"name": "r²SCAN+rVV10", "program": "dft"}, "notes": ["A learned potential took the relaxation's first steps, and DFT finished it. No distortion of lower symmetry was looked for, except any that an order of spins or orbitals brings, so the crystal may be unstable against one.", "The values with spin–orbit coupling rest on a further run, with no atom moved. All the others leave it out.", "The hull is built from a list of measured and predicted phases of these elements, in the same method. Most of those were relaxed by a learned potential and then loosely by DFT, which in a few left the potential's cell as it was.", "In our tests the cohesive energies of 22 transition metals missed by 0.4 eV per atom on average, and a compound carries its elements' errors in proportion.", "The formation energy is relative to bcc Rb, fcc Ag, fcc Au and rhombohedral Sb.", "Our list of phases has no other structure of this formula, so none was compared.", "The gap in r²SCAN+rVV10 is typically 20 to 30% too narrow, by our tests."], "values": {"formation_energy_eV_per_atom": -0.522, "energy_above_hull_meV_per_atom": 0, "cohesive_energy_eV_per_atom": 2.51, "band_gap_eV": 1.41, "gap_is_direct": true, "least_direct_gap_eV": 1.41, "density_g_per_cm3": 5.06, "volume_Å3_per_atom": 36.51, "magnetic_order": "none", "formation_energy_with_spin_orbit_eV_per_atom": -0.518, "band_gap_with_spin_orbit_eV": 1.36, "least_direct_gap_with_spin_orbit_eV": 1.36, "dimensions_of_bonding": 3, "is_polar": false, "nearest_neighbours_Å": {"Au–Sb": 2.66, "Ag–Sb": 2.68, "Rb–Rb": 3.68}, "neighbours": {"Rb": "7 Rb at 3.68 to 4.46 Å, 4 Sb at 3.69 to 3.83 Å, 2 Au at 3.73 and 4.15 Å and 2 Ag at 3.73 and 4.18 Å", "Ag": "2 Sb at 2.68 Å (180° apart), 2 Au at 3.28 Å and 8 Rb (4 at 3.73 and 4 at 4.18 Å)", "Au": "2 Sb at 2.66 Å (180° apart), 2 Ag at 3.28 Å and 8 Rb (4 at 3.73 and 4 at 4.15 Å)", "Sb": "1 Au at 2.66 Å, 1 Ag at 2.68 Å (Au–Sb–Ag 76°) and 8 Rb at 3.69 to 3.83 Å"}, "lowest_mixture_of_other_formulas": [{"formula": "Rb2AgSb", "space_group": "Cmcm", "share_of_atoms": 0.5, "formation_energy_eV_per_atom": -0.466, "structure_is_by_analogy": true}, {"formula": "Rb2AuSb", "space_group": "Cmcm", "share_of_atoms": 0.5, "formation_energy_eV_per_atom": -0.575, "structure_is_by_analogy": true}], "energy_above_that_mixture_meV_per_atom": -1}, "structure": {"cell": {"a": 8.196, "b": 10.88, "c": 6.551, "beta": 90.51}, "sites": [["Rb", "8j", 0.1587, 0.3308, 0.7459], ["Ag", "2a", 0, 0, 0], ["Au", "2c", 0, 0, 0.5], ["Sb", "4i", 0.258, 0, 0.7504]], "relaxed_in": "r²SCAN+rVV10", "before_relaxation": {"source": "a calculated one from the Open Quantum Materials Database", "space_group": "C2/m", "cell": {"a": 8.323, "b": 11.037, "c": 6.703, "beta": 90.2}, "sites": [["Rb", "8j", 0.1537, 0.329, 0.7469], ["Ag", "2a", 0, 0, 0], ["Au", "2c", 0, 0, 0.5], ["Sb", "4i", 0.2558, 0, 0.749]]}}, "notes_on_the_results": {"notes": ["The relaxed crystal is itself among the listed phases, one from OQMD.", "No moments survive from a start with parallel spins.", "The band gap is direct, at Γ. The valence bands are as high at the zone-boundary point k = (0, 1, 0), to within 0.01 eV. Here k is in the reciprocal axes of the conventional cell."], "on_the_method": {"known_error": "On compounds with a large volume per atom in our tests, it missed measured formation enthalpies by 0.06 eV per atom and volumes by 1.7% on average. Its competing phases and elements may have used any of our builds. Put on one zero, their energies agreed within 0.13 meV per atom in nine of ten, but about one magnetic run in fifty ended in another state."}}, "run_times": {"relaxation_and_ground_state": ["The learned potential PET-MAD, first guess at the structure, which DFT may not use (8 atoms): 13 s on 4 vCPUs (AMD EPYC).", "r²SCAN+rVV10 single point, 2 runs (8 atoms): 6 s (3×3×3 k-mesh) and 10 s (36 k-points, spin-polarised) on 4 vCPUs (AMD EPYC).", "r²SCAN+rVV10 relaxation, 2 runs (8 atoms): 11 s (144 k-points, 5 steps) and 12 s (36 k-points, 6 steps) on 16 vCPUs.", "r²SCAN+rVV10 single point with band energies (8 atoms, 36 k-points, bands at 75 k-points): 13 s on 16 vCPUs (Intel Xeon).", "r²SCAN+rVV10 single point with band energies (8 atoms, 36 k-points, bands at 20 k-points): 10 s on 4 vCPUs (AMD EPYC).", "r²SCAN+rVV10+SOC single point with band energies (8 atoms, 3×3×3 k-mesh, bands at 11 k-points): 5 s on 16 vCPUs (AMD EPYC).", "Together these used 14 vCPU-minutes."]}}